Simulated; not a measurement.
{"formula": "BaAg2BiSb", "space_group": "P4/nmm", "property": "Bader charges", "method": {"name": "r²SCAN+rVV10, with Bader's analysis of the density", "program": "our DFT code", "known_error": "In our tests on over 100 crystals, our DFT code's and VASP's mean charges of an element differed by 0.01 e in the median, and by about 0.3 e at most, in perchlorates, where our DFT code's match a calculation with all the electrons."}, "notes": ["Sites are numbered by element in the order of the structure's list, and are given only where an element's atoms differ by 0.05 e or more.", "A Bader charge is not an oxidation state: in a salt it's usually smaller, and in an alloy it also counts how the atoms share the space.", "Our own script averages the atoms' charges, and gives any maximum of the density on a bond between two like atoms of a non-metal or metalloid to those atoms.", "Electrons between the atoms, as in an electride, count as an atom's unless the density has a maximum there.", "The values leave out spin–orbit coupling."], "structure": {"origin_choice": 2, "cell": {"a": 4.828, "c": 11.909}, "sites": [["Ba", "2c", 0.25, 0.25, 0.233], ["Ag", "2a", 0.75, 0.25, 0], ["Ag", "2c", 0.25, 0.25, 0.6449], ["Bi", "2b", 0.75, 0.25, 0.5], ["Sb", "2c", 0.25, 0.25, 0.8715]], "relaxed_in": "r²SCAN+rVV10", "starting_structure": "a calculated one from the Open Quantum Materials Database"}, "values": {"mean_charges_e": {"Ba": 1.32, "Ag": -0.25, "Bi": -0.22, "Sb": -0.61}, "charges_of_unlike_sites_e": {"Ag1": -0.16, "Ag2": -0.34}, "mean_basin_volumes_Å3": {"Ba": 28.3, "Ag": 23.2, "Bi": 32.4, "Sb": 31.6}}, "ground_state": {"method": "r²SCAN+rVV10", "program": "our DFT code", "energy_above_hull_meV_per_atom": 0, "magnetic_order": "none"}, "notes_on_the_results": {"notes": ["The remaining notes are on the crystal's structure and ground state.", "The crystal's relaxation began in space group P2_1/m with 10 atoms in the primitive cell, and ended within 0.03 Å of the higher symmetry of space group P4/nmm."]}, "run_times": {"this_property": ["Our DFT code, r²SCAN+rVV10 single point with Bader charges (10 atoms, 300 k-points): 13 s on 16 vCPUs (AMD EPYC)."]}}